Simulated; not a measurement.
{"material": "amorphous P₁₁Si₇Se₈₂", "family": "infrared chalcogenide glasses", "design": {"base": "Se", "second": "P", "second_percent": 11, "third": "Si", "third_percent": 7, "fourth": null, "fourth_percent": 0}, "nominal_atomic_percent": {"P": 11.0, "Se": 82.0, "Si": 7.0}, "method": "One cell of this glass, which learned potentials quenched from the melt and DFT then relaxed. One cell's values scatter about the glass's. The melts were cooled under a load, which was chosen to bring six trial glasses near their measured densities. So fast a quench leaves more disorder than a real glass has, and the composition may really crystallise or unmix. VASP then calculated the cells in r²SCAN+rVV10 at one k-point, without spin. A cell counts as relaxed if no force is over 0.15 eV/Å. A learned potential proposes how the ions follow a strain or a field, and directions in which it slides are pinned. That can leave one cell's modulus a fifth too high. The moduli are Voigt's averages, an upper bound. Neighbours are counted within 0.4 Å of the sum of their covalent radii but not across four-membered rings, and their means are over the atoms. The mean bond length averages each kind of bond's median. The formation energy is from the elements' crystals and molecules, whose runs had their own cutoff and k-meshes, with no correction. The electrons' responses are plain r²SCAN's. The spectrum is of independent electrons on a finer mesh, with the empty bands raised by HSE06's shift. Tauc's line is fitted where α is 100,000 to 400,000 per cm. The index is at 1550 nm, from that spectrum alone. The index leaves out the defects' absorption, below the Tauc gap or under 0.25 eV in r²SCAN. A nearly gapless cell's index can be a fifth from the others'.", "check_against_measurements": {"summary": "Against measurements on chalcogenide films and glasses, this method's mean error, and its root-mean-square error in a change, were: density 3% low and 4% (32 cases, and 1 with no value); Young's modulus 14% low and 20% (32 cases); index 7% high and 11% (18 cases); dielectric constant κ 4% high and 24% (8 cases, and 2 with no value); Tauc gap 22% low and 29% (27 cases). Over amorphous materials of all sorts, they were 1% high and 2% for 50 bond lengths, and 1% high and 13% for 53 coordination numbers. Between like materials the Tauc gap did no better than predicting no change. There were too few cases to judge dielectric constant κ. No formation energy or thermal conductivity was compared.", "properties": {"density": {"bar": "met", "least_change_taken_as_resolved": "10%"}, "Young's modulus": {"bar": "missed, with an error in a change of 20%, against a bar of 13% and 44% for predicting no change", "least_change_taken_as_resolved": "22%"}, "refractive index": {"bar": "missed, with an error in a change of 11%, against a bar of 3.5% and 22% for predicting no change", "least_change_taken_as_resolved": "13%"}, "mean bond length": {"bar": "missed, with an error in a change of 2.7% among films, against a bar of 2% and 22% for predicting no change", "least_change_taken_as_resolved": "4%"}, "mean coordination number": {"bar": "missed, with an error in a change of 13% (15% among films), against a bar of 10% and 69% for predicting no change", "least_change_taken_as_resolved": "17%"}}, "failed": {"Tauc gap, between like materials": "an error in a change of 29%, against a bar of 9% and 24% for predicting no change"}}, "atoms_in_the_cell": {"P": 10, "Se": 80, "Si": 7}, "density_g_per_cm3": 3.887, "youngs_modulus_gpa": 9.549, "mean_coordination": 2.247, "mean_bond_length_angstrom": 2.324, "formation_energy_ev_per_atom": -0.033, "bulk_modulus_gpa": 9.694, "shear_modulus_gpa": 3.574, "failures": [], "structure_from_the_learned_potential": {"cubic_cell_side_angstrom": 14.194, "positions_angstrom": {"P": [[2.444, 11.884, 6.712], [6.21, 13.13, 8.815], [7.586, 4.661, 8.146], [8.324, 9.444, 3.097], [2.007, 6.072, 4.808], [3.664, 9.968, 9.506], [2.925, 2.122, 3.349], [0.204, 9.494, 9.735], [9.822, 12.019, 8.068], [8.153, 11.194, 4.511]], "Se": [[11.208, 0.843, 6.547], [8.493, 7.966, 4.873], [6.131, 8.82, 2.849], [11.279, 13.776, 0.934], [3.668, 10.138, 11.789], [13.383, 6.036, 2.833], [13.243, 8.367, 2.61], [7.551, 9.563, 11.452], [7.839, 12.851, 3.008], [12.577, 3.806, 11.599], [2.201, 10.561, 2.055], [2.569, 9.449, 4.092], [7.546, 4.076, 10.299], [6.382, 3.849, 3.111], [13.997, 12.811, 2.957], [6.752, 13.988, 14.067], [10.224, 12.227, 10.348], [13.451, 7.36, 9.65], [8.253, 6.64, 7.973], [1.73, 13.989, 6.333], [8.882, 11.22, 0.32], [2.976, 5.132, 13.436], [4.222, 11.716, 1.706], [4.426, 11.938, 5.658], [10.3, 1.838, 10.077], [11.343, 7.984, 9.042], [9.083, 2.987, 13.825], [12.078, 4.218, 8.154], [8.151, 0.646, 4.367], [5.12, 0.764, 7.937], [13.75, 8.641, 0.332], [12.957, 14.151, 11.771], [4.732, 1.494, 4.619], [4.253, 6.191, 4.466], [9.24, 6.08, 1.433], [8.686, 0.809, 13.109], [2.739, 12.003, 8.957], [11.257, 3.094, 0.7], [5.823, 11.084, 11.946], [11.954, 13.964, 3.195], [3.587, 13.814, 11.779], [1.323, 2.209, 13.101], [0.738, 0.001, 1.268], [0.862, 1.746, 9.364], [2.964, 0.369, 1.835], [2.139, 8.453, 8.939], [8.58, 3.053, 6.877], [11.307, 11.507, 0.454], [13.755, 5.382, 12.966], [10.457, 11.052, 4.867], [0.426, 10.221, 11.71], [1.47, 6.066, 11.834], [1.116, 10.281, 5.806], [11.673, 7.938, 6.664], [8.439, 9.116, 13.599], [5.629, 10.013, 0.891], [4.538, 6.818, 13.785], [5.523, 9.527, 8.64], [11.587, 8.577, 13.575], [1.877, 4.099, 6.078], [7.311, 6.428, 10.994], [12.494, 4.661, 5.875], [10.898, 6.347, 13.937], [1.495, 5.582, 2.654], [11.143, 3.203, 2.982], [4.711, 7.596, 6.276], [13.532, 10.844, 8.32], [4.198, 3.66, 2.17], [10.248, 5.455, 3.423], [8.116, 13.439, 7.504], [8.794, 9.953, 8.046], [7.163, 0.252, 10.451], [2.829, 2.987, 9.856], [6.718, 6.032, 13.218], [5.114, 2.664, 12.618], [12.755, 14.069, 8.074], [7.882, 2.161, 2.557], [5.533, 4.206, 7.206], [4.359, 6.003, 8.016], [14.147, 3.13, 5.192]], "Si": [[13.996, 1.996, 11.401], [9.9, 9.256, 6.148], [4.028, 14.172, 6.117], [5.658, 0.475, 12.172], [3.172, 1.88, 11.79], [11.512, 14.078, 10.013], [10.571, 2.555, 7.927]]}}, "structure_relaxed_by_dft": {"cubic_cell_side_angstrom": 14.285, "positions_angstrom": {"P": [[2.446, 11.929, 6.744], [6.243, 13.262, 8.896], [7.69, 4.855, 8.463], [8.466, 9.489, 3.178], [2.025, 6.019, 4.84], [3.613, 10.061, 9.548], [2.944, 1.964, 3.245], [0.13, 9.585, 9.775], [9.85, 12.117, 8.15], [8.21, 11.269, 4.535]], "Se": [[11.156, 0.92, 6.589], [8.462, 8.067, 5.024], [6.312, 8.759, 2.847], [11.358, 13.964, 1.036], [3.638, 10.151, 11.846], [13.535, 6.182, 2.798], [13.419, 8.525, 2.592], [7.559, 9.902, 11.459], [8.071, 12.909, 2.986], [12.708, 3.865, 11.597], [2.328, 10.434, 2.155], [2.708, 9.404, 4.249], [8.112, 4.269, 10.611], [6.369, 3.732, 3.023], [14.168, 12.677, 2.906], [6.703, 14.244, 14.11], [10.28, 12.361, 10.405], [13.529, 7.448, 9.745], [8.034, 6.903, 8.213], [1.708, 14.021, 6.339], [8.868, 11.332, 0.383], [2.955, 5.119, 13.497], [4.344, 11.574, 1.727], [4.419, 12.003, 5.675], [10.454, 1.898, 10.144], [11.347, 7.8, 9.14], [9.027, 3.065, 13.928], [12.312, 4.229, 8.144], [8.101, 0.621, 4.424], [5.155, 0.754, 7.906], [13.911, 8.851, 0.323], [13.016, 14.221, 11.82], [4.71, 1.478, 4.625], [4.292, 6.057, 4.623], [9.345, 6.256, 1.34], [8.744, 0.812, 13.257], [2.663, 12.104, 8.984], [11.22, 3.222, 0.593], [5.715, 11.233, 12.051], [12.22, 13.926, 3.269], [3.674, 13.97, 11.727], [1.321, 2.137, 13.134], [0.85, 14.048, 1.212], [0.778, 1.682, 9.403], [3.067, 0.175, 1.806], [2.101, 8.521, 9.02], [8.686, 3.324, 7.072], [11.265, 11.778, 0.313], [13.839, 5.435, 13.001], [10.524, 11.088, 4.982], [0.379, 10.405, 11.71], [1.488, 6.138, 11.914], [1.175, 10.257, 5.868], [11.575, 7.807, 6.764], [8.59, 9.316, 13.514], [5.736, 9.901, 0.86], [4.471, 6.837, 13.957], [5.469, 9.655, 8.668], [11.756, 8.71, 13.606], [1.889, 3.966, 5.994], [7.536, 6.456, 11.462], [12.589, 4.656, 5.845], [11.088, 6.497, 13.982], [1.544, 5.624, 2.659], [11.163, 3.313, 2.878], [4.697, 7.54, 6.407], [13.542, 10.861, 8.285], [4.219, 3.469, 2.014], [10.244, 5.565, 3.352], [8.13, 13.521, 7.562], [8.88, 10.058, 8.205], [7.258, 0.311, 10.461], [2.698, 3.004, 9.82], [6.653, 6.009, 13.606], [5.118, 2.819, 12.428], [12.74, 14.137, 8.014], [7.992, 2.115, 2.603], [5.612, 4.218, 7.725], [4.326, 6.061, 8.245], [14.204, 3.093, 5.119]], "Si": [[14.057, 1.978, 11.457], [9.933, 9.309, 6.284], [4.005, 14.241, 6.121], [5.717, 0.617, 12.133], [3.153, 1.921, 11.749], [11.608, 14.188, 10.03], [10.69, 2.657, 8.003]]}}, "run_times": ["melt and quench on a learned NEP in LAMMPS, and an anneal on PET-MAD-S 1.6, 6 runs (97 to 104 atoms): 789 to 970 s each on 4 vCPUs (AMD EPYC, Intel Xeon).", "r²SCAN+rVV10 relaxation in VASP, 6 runs (97 to 104 atoms): 658 to 3,155 s each on 16 vCPUs (AMD EPYC, Intel Xeon).", "r²SCAN response to a field in VASP, 4 runs (97 to 104 atoms): 1,077 to 1,820 s each on 16 vCPUs (AMD EPYC, Intel Xeon).", "r²SCAN+rVV10 force constants in VASP, 4 runs (97 to 104 atoms): 521 to 812 s each on 16 vCPUs (AMD EPYC, Intel Xeon).", "r²SCAN+rVV10 elastic constants in VASP, 6 runs (97 to 104 atoms): 768 to 1,365 s each on 16 vCPUs (AMD EPYC, Intel Xeon).", "HSE06 levels in VASP, 4 runs (97 to 104 atoms): 197 to 277 s each on 16 vCPUs (AMD EPYC, Intel Xeon).", "r²SCAN optical spectrum in VASP, 4 runs (97 to 104 atoms): 399 to 633 s each on 16 vCPUs (AMD EPYC, Intel Xeon)."]}